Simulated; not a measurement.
{"formula": "Cs3V4O8(TeO3)2Cl", "space_group": "Pnnm", "property": "Bader charges", "method": {"name": "r²SCAN+U (U = 1 eV on V), with Bader's analysis of the density", "program": "our DFT code", "known_error": "In our tests on over 100 crystals, our DFT code's and VASP's mean charges of an element differed by 0.01 e in the median, and by about 0.3 e at most, in perchlorates, where our DFT code's match a calculation with all the electrons."}, "notes": ["Sites are numbered by element in the order of the structure's list, and are given only where an element's atoms differ by 0.05 e or more.", "A Bader charge is not an oxidation state: in a salt it's usually smaller, and in an alloy it also counts how the atoms share the space.", "Our own script averages the atoms' charges, and gives any maximum of the density on a bond between two like atoms of a non-metal or metalloid to those atoms.", "The values leave out spin–orbit coupling.", "The remaining notes are on the crystal's structure and ground state.", "r²SCAN+U can choose the wrong magnetic order, or give one to a crystal that really has none.", "A U can give moments to a compound with one d electron that really has none, as it does the metal SrVO₃, and VO₂, whose ions really pair."], "values": {"mean_charges_e": {"Cs": 0.91, "V": 2.2, "Te": 2.36, "Cl": -0.79, "O": -1.1}, "charges_of_unlike_sites_e": {"V1": 2.14, "V2": 2.26, "O1": -0.92, "O2": -1.21, "O3": -0.92, "O4": -1.21, "O5": -1.13}, "mean_basin_volumes_Å3": {"Cs": 36.4, "V": 7.8, "Te": 19.3, "Cl": 32.7, "O": 17.0}}, "structure": {"cell": {"a": 6.825, "b": 24.385, "c": 5.47}, "sites": [["Cs", "2a", 0, 0, 0], ["Cs", "4g", 0.1762, 0.2293, 0], ["V", "4g", 0.3506, 0.8615, 0], ["V", "4g", 0.4538, 0.3833, 0], ["Te", "4g", 0.0553, 0.5843, 0], ["Cl", "2d", 0, 0.5, 0.5], ["O", "4g", 0.2818, 0.7985, 0], ["O", "4g", 0.3344, 0.5709, 0], ["O", "4g", 0.5163, 0.3195, 0], ["O", "8h", 0.0628, 0.6348, 0.2567], ["O", "8h", 0.1879, 0.8975, 0.2475]], "relaxed_in": "r²SCAN+U (U = 1 eV on V)", "starting_structure": "a measured one from the Crystallography Open Database"}, "ground_state": {"method": "r²SCAN+U", "program": "our DFT code", "energy_above_hull_meV_per_atom": 0, "magnetic_order": "antiferromagnetic"}, "run_times": {"this_property": ["Our DFT code, r²SCAN+U single point with Bader charges (96 atoms, 24 k-points, spin-polarised): 3.9 min on 32 vCPUs (AMD EPYC)."]}}